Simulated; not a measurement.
{"kind": "a ferroelectric domain wall in a random alloy", "material": "Hf₀.₈₅₇La₀.₀₇₁Ta₀.₀₇₁O₂", "phase": "the polar orthorhombic phase (Pca2₁), with its long axis a, its polar and spacer layers of oxygen stacked along b, and its polar axis c. Its non-polar parent is taken as the cubic fluorite", "condition": "on its own relaxed lattice", "wall": "180° wall on (010), with the tetragonal pattern reversed and the polar layers in register, which is locally Pbca", "domains": "B is A under the operation (a,b,−c) about a cation's site of the cubic fluorite. The tetragonal pattern is the oxygen columns' alternating shift along a.", "route": "As the wall moves, the threefold oxygens pass through the cations' plane, into the next tetrahedron along c. A layer that is half switched shears towards the monoclinic phase, and isn't counted as a form of this wall.", "method": "Plane-wave PAW DFT at 0 K, with no applied field and no zero-point energy, in the DFT code, whose builds are named with the runs below. The main method is r²SCAN+rVV10, on whose forces the structures were relaxed. The periodic cell has 168 sites and two walls, and is 35 Å long. It holds one random arrangement (number 1), with the guests spread evenly over the planes, and its lattice is the single domain's, relaxed in the host's shape. The wall's energy is the mean of four walls, from two cells in which the domains have changed places, so that the alloy's local preference for either domain cancels. One wall was then put at four places, 5.1 Å apart, which climbing elastic bands join. The learned potential PET-MAD proposed starts and steps. It relaxed 6 shaken copies of each single domain, 11 of each place of the wall and several starting paths for each band, and DFT tried the lowest. A copy of a single domain in which a row had reversed wasn't counted, though in a rich alloy one can be lower. The values in r²SCAN, PBEsol, LDA and HSE06 are single points on the main method's structures, stretched as each one's lattice of the pure host is, which tend to agree better than separate relaxations would. In a rich alloy the pure host's stretch leaves the other methods under stress. The DFT code's energies are on a shifted 2×2×1 k-mesh, at a cutoff of 540 eV (510 in HSE06). Its search for lower electronic states was on for each of those points, which were closed shells, without spin.", "numerical_checks": "One arrangement in a small cell is only a sample. Along one series of AlScN the wall's energy strayed from a smooth trend by up to about 20%. Barriers hold only for the cell that is named, since in AlN eight lone defects' effects on one changed by 100% of their mean size, on average, in a cell of twice the area.", "series": ["The 180° wall on (010), with the tetragonal pattern reversed and the polar layers in register, which is locally Pbca, moving so that the threefold oxygens pass through the cations' plane, into the next tetrahedron along c, in HfO₂ alloyed with La and Ta in the ratio 1:1, in arrangement 1, changing the share of its Hf that is replaced", "The 180° wall on (010), with the tetragonal pattern reversed and the polar layers in register, which is locally Pbca, moving so that the threefold oxygens pass through the cations' plane, into the next tetrahedron along c, in HfO₂ with about 12% of its Hf replaced, in arrangement 1, changing the guests"], "lab_check": "No measured wall energy, barrier or binding energy was found for HfO₂ or ZrO₂, so these values are unchecked. Of the first twelve 180° walls calculated in Hf₀.₅Zr₀.₅O₂, the main method's lowest is the one that is locally Pbca, which is the one that has been imaged (PMC8814215). That is a weak test, since earlier calculations agree. A preprint's line scans find more La at two of HfO₂'s walls than in the domains (arXiv:2603.15041), and our mark, set beforehand, was that La paired with a vacancy binds by over 0.05 eV at more than half of the walls. It does so at four of the six that were calculated, one of them by only 0.07 eV, and the other two give no binding, since the vacancy hops. That too is weak, as it tests only a sign, and our rule for telling a hop was settled after those runs.", "wall_energy_mJ_per_m2": {"r²SCAN+rVV10": -53, "r²SCAN": -41, "PBEsol": -44, "LDA": -54, "HSE06": -32}, "mean_barrier_of_the_three_steps_in_both_directions_mJ_per_m2": {"r²SCAN+rVV10": 284, "r²SCAN": 292, "PBEsol": 278, "LDA": 292, "HSE06": 316}, "agreement": "The methods agree on the sign of the wall's energy, and span 41% of the largest value. The methods agree on the sign of the mean barrier to one step of the wall, and span 12% of the largest value.", "frame": "The wall lies in the xy plane, with the domain A above it and B below, and a step moves it upwards, so that B grows. From the non-polar parent, A's cations are shifted against its anions towards +x, and B's towards −x, and at a 90° wall both towards +z as well. A row is a line of atoms along x.", "steps": [{"band": 1, "cations_beside_the_oxygens_that_move": {"Hf": 7, "La": 1}, "barrier_upwards_and_downwards_eV": {"r²SCAN+rVV10": [0.863, 0.972], "r²SCAN": [0.911, 1.023], "PBEsol": [0.841, 0.945], "LDA": [0.843, 0.942], "HSE06": [0.987, 1.094]}}, {"band": 2, "cations_beside_the_oxygens_that_move": {"Hf": 6, "Ta": 1, "La": 1}, "barrier_upwards_and_downwards_eV": {"r²SCAN+rVV10": [1.081, 0.867], "r²SCAN": [1.12, 0.909], "PBEsol": [1.058, 0.866], "LDA": [1.085, 0.896], "HSE06": [1.198, 1.001]}}, {"band": 3, "cations_beside_the_oxygens_that_move": {"Hf": 7, "Ta": 1}, "barrier_upwards_and_downwards_eV": {"r²SCAN+rVV10": [0.883, 1.012], "r²SCAN": [0.904, 1.011], "PBEsol": [0.871, 0.985], "LDA": [0.921, 1.053], "HSE06": [0.993, 1.081]}}], "in_r²SCAN+rVV10": {"lattice_Å": {"a": 5.257, "b": 5.063, "c": 5.082}, "shift_between_the_domains_as_a_share_of_the_pure_host's": 1.024, "wall's_area_in_the_cell_Å2": 53.4, "pure_host's_wall_energy_mJ_per_m2": -39, "bonds_and_charges": {"about": "An ion's neighbours are the counter-ions within 1.27 times the mean of its three shortest bonds.", "in_a_single_domain": {"O": {"least_and_most_Bader_charge": [-1.39, -1.29]}, "Hf": {"ions_by_number_of_neighbours": {"7": 48}, "shortest_mean_longest_bond_Å": [1.96, 2.151, 2.398], "least_and_most_Bader_charge": [2.71, 2.74]}, "La": {"ions_by_number_of_neighbours": {"7": 2, "8": 2}, "shortest_mean_longest_bond_Å": [2.202, 2.422, 2.936], "least_and_most_Bader_charge": [2.15, 2.15]}, "Ta": {"ions_by_number_of_neighbours": {"7": 4}, "shortest_mean_longest_bond_Å": [1.903, 2.074, 2.273], "least_and_most_Bader_charge": [3.01, 3.04]}}, "within_2.9_Å_of_the_walls": {"O": {"least_and_most_Bader_charge": [-1.38, -1.29]}, "Hf": {"ions_by_number_of_neighbours": {"7": 16}, "shortest_mean_longest_bond_Å": [1.964, 2.149, 2.372], "least_and_most_Bader_charge": [2.71, 2.74]}}}, "about_the_shift_between_the_domains": "It's the oxygens' travel on this route, which grows as the polar distortion weakens."}, "gap_on_the_k-mesh,_which_misses_Γ,_in_a_single_domain_and_with_the_walls_eV": {"r²SCAN+rVV10": [3.76, 3.79], "HSE06": [4.8, 4.83]}, "structure_in_r²SCAN+rVV10": {"about": "The atoms within 2.9 Å of the plane where the domains were joined, in Å.", "cell": [[5.082, 5.257, 0.0], [-5.082, 5.257, 0.0], [-0.154, 0.04, 35.381]], "atoms": ["O -0.619 1.924 -2.171", "O -3.223 5.922 -1.791", "O -0.267 4.508 -2.861", "O -0.660 7.095 -2.177", "O -3.046 0.593 -2.067", "O -5.638 4.541 -2.864", "O -3.233 3.176 -2.836", "Hf -0.001 0.200 -1.146", "Hf 2.613 2.438 -1.136", "Hf 0.122 5.422 -1.137", "Hf -2.476 2.433 -1.180", "O 1.297 1.437 0.407", "O -1.215 6.524 0.317", "O 1.313 3.849 -0.335", "O 3.833 3.982 -0.140", "O 1.338 6.650 0.211", "O -1.229 1.287 0.239", "O -3.796 3.876 -0.161", "O -1.260 4.002 -0.227", "Hf 0.001 2.855 1.127", "Hf -2.614 5.103 1.120", "Hf 0.027 8.066 1.154", "Hf 2.585 5.096 1.150", "O 0.756 4.605 1.865", "O 3.152 3.313 2.313", "O 0.748 7.352 2.857", "O -1.919 0.736 2.899", "O -4.529 4.658 2.109", "O -1.791 3.497 2.275"]}, "run_times": ["r²SCAN+rVV10 relaxation of the unit cell, with starts or steps proposed by the learned potential PET-MAD, and its Berry phases (12 atoms): 73 s on 8 vCPUs (AMD EPYC).", "r²SCAN+rVV10 relaxations and elastic bands of a clean wall in the DFT code, with starts or steps proposed by the learned potential PET-MAD (84 atoms): 2,595 s on 8 vCPUs (AMD EPYC).", "r²SCAN+rVV10 single points, with a search for lower electronic states (84 atoms): 558 s on 8 vCPUs (AMD EPYC).", "r²SCAN+rVV10 relaxations of the alloy's two single domains, in the DFT code, with starts or steps proposed by the learned potential PET-MAD (168 atoms): 1,297 s on 16 vCPUs (AMD EPYC 9755).", "r²SCAN+rVV10 relaxations of the alloy with the wall at one place, in the DFT code, with starts or steps proposed by the learned potential PET-MAD, 5 runs (168 atoms): 185 to 299 s each on 16 vCPUs (AMD EPYC, Intel Xeon).", "r²SCAN+rVV10 elastic bands of one step of the wall, in the DFT code, with starts or steps proposed by the learned potential PET-MAD, 3 runs (168 atoms): 1,484 to 1,578 s each on 16 vCPUs (AMD EPYC, Intel Xeon).", "r²SCAN+rVV10 single points, with a search for lower electronic states (168 atoms): 1,529 s on 16 vCPUs (AMD EPYC).", "r²SCAN relaxation of the unit cell, with starts or steps proposed by the learned potential PET-MAD, and its Berry phases (12 atoms): 61 s on 8 vCPUs (AMD EPYC).", "r²SCAN single points, with a search for lower electronic states (168 atoms): 1,623 s on 16 vCPUs (AMD EPYC).", "PBEsol relaxation of the unit cell, with starts or steps proposed by the learned potential PET-MAD, and its Berry phases (12 atoms): 63 s on 8 vCPUs (AMD EPYC).", "PBEsol single points, with a search for lower electronic states (168 atoms): 574 s on 16 vCPUs (AMD EPYC).", "LDA relaxation of the unit cell, with starts or steps proposed by the learned potential PET-MAD, and its Berry phases (12 atoms): 55 s on 8 vCPUs (AMD EPYC).", "LDA single points, with a search for lower electronic states (168 atoms): 631 s on 16 vCPUs (Intel Xeon).", "HSE06 relaxation of the unit cell, with starts or steps proposed by the learned potential PET-MAD (12 atoms): 63 s on 8 vCPUs (AMD EPYC).", "HSE06 single points, with a search for lower electronic states (168 atoms): 13,585 s on 16 vCPUs (AMD EPYC)."]}